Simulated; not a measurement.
{"formula": "CaMg3SiN4", "space_group": "I4_1/a", "property": "point defect", "of": {"defect": "Mg on Ca's site"}, "method": {"name": "HSE06 supercell at one k-point, with the atoms held where r²SCAN left them after a search in PBEsol, and corrected for its size", "program": "VASP 6.6.1, with our DFT code for the band gap and the permittivities, and pydefect 0.10.1 for the correction"}, "notes": ["Charges from +2 to −2 were calculated, in a supercell of 72 atoms whose images lie 10.5 Å apart. There, at one mean-value k-point, away from Γ, VASP relaxed 17 defect structures with PBEsol, and then, with r²SCAN, the best at each charge that the defect held. A relaxation stops, often at its first step in the second functional, once it is predicted to gain under 4 meV more in the first or 8 meV in the second, and that gain is counted. One that runs out of steps may have up to 50 meV left. The size correction (after Kumagai and Oba) uses a static permittivity of 12.6 to 15.0 by axis.", "An electron that might trap itself beside it wasn't sought.", "The remaining notes are on the crystal's structure and ground state.", "The gap in r²SCAN is typically 20 to 30% too narrow, by our tests."], "caution": "Some of these results are doubtful; see the notes after them.", "structure": {"origin_choice": 2, "cell": {"a": 11.376, "c": 13.413}, "sites": [["Ca", "16f", 0.2255, 0.0148, 0.4037], ["Mg", "16f", 0.0067, 0.3841, 0.3221], ["Mg", "16f", 0.0155, 0.0886, 0.0605], ["Mg", "16f", 0.0294, 0.094, 0.5612], ["Si", "16f", 0.0399, 0.0693, 0.8032], ["N", "16f", 0.0398, 0.3992, 0.9137], ["N", "16f", 0.0539, 0.4289, 0.699], ["N", "16f", 0.0877, 0.4226, 0.1843], ["N", "16f", 0.0992, 0.42, 0.4537]], "relaxed_in": "r²SCAN", "starting_structure": "a measured one from the Crystallography Open Database"}, "values": {"stable_charges": null, "transition_levels": null}, "ground_state": {"method": "r²SCAN", "program": "our DFT code", "energy_above_hull_meV_per_atom": 0, "magnetic_order": "none"}, "notes_on_the_results": {"notes": ["VASP then ran HSE06 on three of the defect's structures and on the perfect cell, with the atoms held. Those are the states that were stable in r²SCAN or might become so, and the hybrid hasn't tested any other charge. The valence-band top is the perfect cell's highest level, moved by r²SCAN's step from its k-point to the true top, and the gap of 3.7 eV is HSE06's by our DFT code.", "Its levels in HSE06 aren't settled, since the study in r²SCAN, with self-interaction taken out, traps a hole on it, and the hybrid binds it less than that study does, and by under 0.6 eV if at all, on a structure from that study.", "Counting from the valence-band top, the study from r²SCAN's energies, in the same gap, has (+1/0) at 0.33 eV. That study's energy at a charge of +1 isn't plain r²SCAN's, whose self-interaction tends to spread a carrier. The trapped hole's energy is taken from its orbital, as calculated in the same structure without that carrier. Not all of that study's levels are settled.", "These further numbers aren't settled. By HSE06's own states, at +1, 0 and −1, (+1/0) lies 0.08 eV above the valence-band top."], "on_the_method": {"known_error": "This sort of defect wasn't checked systematically, but donors' levels deeper than 0.1 eV were 0.3 eV from measured ones on average, and anion vacancies' 0.5 eV."}}, "run_times": {"this_property": ["Our DFT code, r²SCAN single point (72 atoms, 16 k-points): 9 s on 16 vCPUs (AMD EPYC).", "Our DFT code, HSE06 single point with band energies (72 atoms, 2×2×2 k-mesh, bands at 1 k-point): 2.9 min on 32 vCPUs (AMD EPYC).", "Our DFT code, r²SCAN single point with band energies (72 atoms, 3×3×3 k-mesh, bands at 4 k-points): 15 s on 16 vCPUs (AMD EPYC).", "Our DFT code, r²SCAN DFPT Γ-point phonons, permittivity and Born charges with their ground state (72 atoms, 16 k-points, further k-points of its own for the field's response): 6.1 min on 16 vCPUs (AMD EPYC).", "pydefect, finite-size charge corrections, 25 runs: 2 to 4 s each on 4 vCPUs, summing to 58 s.", "Its runs, timed or not, include those on the perfect crystal, and the semilocal search for the defect's structures."]}}